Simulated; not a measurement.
{"formula": "Zr2CoAl3", "space_group": "R-3m", "property": "magnetic ordering temperature, exchange couplings and magnons", "method": {"name": "r²SCAN linear response, with a classical Monte Carlo", "program": "The DFT code and UppASD 6.0.2"}, "notes": ["The spins are turned slightly, with all the electrons free to relax, and the energy is mapped on E = −Σ J e·e over pairs of unit vectors, so a positive J favours parallel spins.", "The model leaves out anisotropy, which can hold a collinear order against a small gain.", "The Curie–Weiss temperature is much rougher than an ordering temperature, and can have the wrong sign where couplings compete.", "A coupling's neighbours are the number of such pairs that an atom of its first site has, on average.", "The remaining notes are on the crystal's structure and ground state.", "r²SCAN puts the magnetic metals Cr, Fe and Co too low in energy beside many of their compounds, so one that has been made can seem unstable, most of all where that element is among its competing phases.", "A non-collinear magnetic order, of which none was calculated, may be lower.", "r²SCAN can give a metal moments that are too large, or that the real one lacks, and can choose the wrong order."], "caution": "Some of these results are doubtful; see the notes after them.", "values": {"neel_temperature_K": null, "mean_field_temperature_K": null, "curie_weiss_temperature_K": -204, "model_keeps_the_order": false, "magnon_bandwidth_meV": null, "mean_spins_with_what_they_induce_μB": {"Co": 1.55}, "chief_couplings": [{"pair": "Co–Co", "distance_Å": 5.18, "neighbours": 4, "spins": "parallel", "J_meV": 1.0}, {"pair": "Co–Co", "distance_Å": 5.18, "neighbours": 2, "spins": "opposed", "J_meV": -0.75}, {"pair": "Co–Co", "distance_Å": 5.25, "neighbours": 2, "spins": "parallel", "J_meV": -7.86}, {"pair": "Co–Co", "distance_Å": 5.25, "neighbours": 4, "spins": "opposed", "J_meV": -4.39}, {"pair": "Co–Co", "distance_Å": 7.37, "neighbours": 6, "spins": "opposed", "J_meV": -1.51}, {"pair": "Co–Co", "distance_Å": 8.94, "neighbours": 6, "spins": "67% opposed", "J_meV": -3.83}, {"pair": "Co–Co", "distance_Å": 9.05, "neighbours": 8, "spins": "parallel", "J_meV": 0.51}, {"pair": "Co–Co", "distance_Å": 9.05, "neighbours": 4, "spins": "opposed", "J_meV": 0.17}, {"pair": "Co–Co", "distance_Å": 9.09, "neighbours": 6, "spins": "67% opposed", "J_meV": 2.52}, {"pair": "Co–Co", "distance_Å": 10.36, "neighbours": 6, "spins": "parallel", "J_meV": -0.92}]}, "structure": {"cell": {"a": 5.247, "c": 12.611}, "sites": [["Zr", "6c", 0, 0, 0.3733], ["Co", "3a", 0, 0, 0], ["Al", "9d", 0.5, 0, 0.5]], "relaxed_in": "r²SCAN", "starting_structure": "a calculated one from the Materials Project"}, "ground_state": {"method": "r²SCAN", "program": "dft", "energy_above_hull_meV_per_atom": 16, "magnetic_order": "antiferromagnetic"}, "notes_on_the_results": {"notes": ["In this calculation it is a metal.", "All of one atom's couplings add up to: Co +17.9 meV. In such a sum each counts as positive where it favours this order. The model fades them out between 12 and 24 Å, and each sum is of the faded ones, though the chief couplings are given whole. Pairs that the crystal's symmetry relates have different couplings in this order, which no Heisenberg model on a rigid lattice would give. The couplings are therefore averaged, and then add up to: Co +18.1 meV. In the model, parallel spins lie 35 meV per spin above this order, with the structure held.", "Cooled in UppASD, the model ends in a spiral or canted state, 7.7 meV per spin below this order. That gain is 45.8% of the cooled state's energy. In that state the Co–Co pairs at 5.25 Å that are parallel in this order have a mean cosine of −0.43, and the Co–Co pairs at 9.09 Å that are opposed in this order have a mean cosine of +0.99. That is for the averaged couplings. With those that were calculated, a small turn lowers this order's energy markedly, so a canted state or another order may lie lower.", "In a classical Monte Carlo (UppASD) the cooled state orders at 70 K, against 129 K in mean field. Since that state isn't the collinear order that was calculated, neither of its temperatures is given as a value. Couplings from small turns may not hold so far from the calculated order, so they suggest only that turning some spins would lower it.", "The response is on a k-mesh of 500 points, with a smearing of 0.1 eV.", "A metal's distant couplings converge slowly. In our test on 142 metals of up to 16 atoms, by the force theorem, a k-mesh 1.5 times as fine, with the couplings faded out by 36 Å, changed the mean-field temperature by a median 1%. It changed those stiffnesses and magnon speeds that we would give as values by a median 3%, and one in ten by over 14%, and it reversed the order's stability against small turns in 9 of the metals.", "The remaining notes are on the crystal's structure and ground state.", "Another structure of this formula, one from Alexandria in space group P6_3/mmc, lies 12 meV per atom below the crystal."]}, "run_times": {"this_property": ["r²SCAN single point (12 atoms, 72 k-points, spin-polarised, light settings): 17 s on 4 vCPUs (Intel Xeon).", "r²SCAN single point with exchange couplings (12 atoms, 500 k-points, spin-polarised): 6.3 min on 16 vCPUs (Intel Xeon).", "UppASD, classical Heisenberg Monte Carlo temperature scan with the model's ground state (2 spins and 578 couplings per cell, supercells of some thousands of spins): 11 min on 2 vCPUs (Intel Xeon).", "Together these used 2.0 vCPU-hours."]}}